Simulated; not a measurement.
{"formula": "Y3O2(SeO3)2Cl", "space_group": "Pnma", "property": "refractive index and optical absorption", "method": {"name": "r²SCAN by independent particles, moved to HSE06's gap, without excitons, local fields, phonons or spin–orbit coupling", "program": "dft", "known_error": "In our tests on 54 crystals with direct gaps over 1.2 eV, it missed the refractive index measured below the gap by 3% on average, while Abbe numbers were about a quarter too high, and absorption near the edge was often only half the measured."}, "notes": ["Coordinates of k are in the reciprocal axes of the conventional cell.", "The remaining notes are on the crystal's structure and ground state.", "The gap in r²SCAN is typically 20 to 30% too narrow, by our tests."], "structure": {"cell": {"a": 5.497, "b": 14.66, "c": 11.015}, "sites": [["Y", "4c", 0.0572, 0.25, 0.1466], ["Y", "8d", 0.0693, 0.068, 0.3572], ["Se", "8d", 0.0876, 0.6074, 0.1238], ["Cl", "4c", 0.0744, 0.25, 0.4773], ["O", "8d", 0.0763, 0.1358, 0.9983], ["O", "8d", 0.081, 0.0213, 0.8112], ["O", "8d", 0.1803, 0.0454, 0.5578], ["O", "8d", 0.1908, 0.6531, 0.744]], "relaxed_in": "r²SCAN", "starting_structure": "a calculated one from the Materials Project"}, "values": {"refractive_index_at_long_wavelengths": 1.85, "electronic_permittivity": 3.43, "refractive_index_at_589_nm": 1.88, "refractive_index_at_589_nm_by_polarisation": {"along a": 1.9, "along b": 1.87, "along c": 1.87}, "birefringence_at_long_wavelengths": 0.031, "birefringence_at_589_nm": 0.034, "abbe_number": 43, "onset_of_direct_absorption_at_1_per_μm_eV": 5.92, "onset_above_band_gap_eV": 0.06, "onset_of_direct_absorption_at_10_per_μm_eV": 6.12, "direct_absorption_at_589_nm_per_μm": 0, "efficiency_of_an_ideal_solar_cell_0.5_μm_thick_by_direct_absorption_percent": 0.0}, "ground_state": {"method": "r²SCAN", "program": "dft", "energy_above_hull_meV_per_atom": 0, "magnetic_order": "none"}, "notes_on_the_results": {"notes": ["Every transition is moved up by 1.02 eV, which makes the least direct gap 5.87 eV, as in HSE06. That is also its band gap, to within 0.02 eV.", "The transition across r²SCAN's least direct gap, at a point near k = (0, 0, 0.22), is forbidden or nearly so: its Kane energy 2|p|²/m is under 0.01 eV. The first transition at that point whose mean Kane energy is 1 eV or more lies 0.36 eV higher.", "Some polarisation reaches 1 per μm at 5.89 eV, and at 6.13 eV all of them do, a spread of 0.23 eV. By axis, it is first reached at 6.02 eV along a, 5.89 eV along b and 6.13 eV along c.", "Up to 13 eV, the mean ε₂, smoothed by 0.1 eV, has a peak of 4.9 at 9.6 eV.", "The onsets share the error of HSE06's gap. In our tests on crystals other than halides to which it gave 4 to 6 eV, HSE06 missed 14 measured band gaps by 0.4 eV on average, nearly always too narrow, and 28 edges of absorption by as much, either way."]}, "run_times": {"this_property": ["HSE06 single point with band energies (56 atoms, 6 k-points, bands at 8 k-points): 65 s on 32 vCPUs (Intel Xeon).", "r²SCAN single point with independent-particle optics (56 atoms, 24 k-points, 12-point k-mesh for the optics, 481 bands, k·p interpolation between the k-points): 1.8 min on 16 vCPUs (AMD EPYC).", "r²SCAN single point with independent-particle optics (56 atoms, 24 k-points, 1 k-point for the optics, 171 empty bands): 85 s on 16 vCPUs (Intel Xeon).", "Together these used 85 vCPU-minutes."]}}